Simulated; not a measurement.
{"formula": "Y6Ga2Al", "space_group": "P-62m", "property": "orbital make-up of the electronic states", "method": {"name": "r²SCAN, with Löwdin's projections of the states", "program": "our DFT code", "known_error": "In our tests on 61 crystals, our DFT code and VASP agreed within 0.05 eV on a centre and 1 point on a share nine times in ten, but another choice of orbitals often changes a share by 10 to 60% of itself, and typically moves a centre by 0.1 eV, or by 0.3 for an early metal's d and 0.7 for a metal's p."}, "notes": ["Our DFT code projects the states on free atoms' orbitals, made orthogonal by Löwdin's method, and our own script averages over energy, so counts and shares are approximate.", "A shell's centre is the mean energy of the middle 80% of its filled states, over all its element's atoms, and its marks are the means around their 10% and 90% points. Its count includes its share of the bonds, so a formally empty shell has one too.", "Energies are from the Fermi level, and states are counted down to −17 eV. A shell may have gaps between its marks, so its centre is a mean and needn't be a level. Weight in a distant band can pull a mark far out, and the centre too.", "Densities of states are of both spins, and are converged to about 5%, except beside narrow peaks and in dips. Those at the Fermi level are averaged over about 0.1 eV, so beside a steep edge they take in its tail.", "The rest of the states lies in shells that aren't named, such as most elements' outer s, or in no orbital, as between the atoms. Most metals' empty p shells aren't projected on, so their neighbours' counts and shares take in part of that weight.", "The d shell of Y is wide enough to take in part of the neighbours' states, so its weight in the filled states and at the Fermi level can be too high.", "The remaining notes are on the crystal's structure and ground state.", "r²SCAN can give a metal moments that are too large, or that the real one lacks, and can choose the wrong order."], "caution": "The crystal's structure or ground state is in some doubt; see the notes after the results.", "structure": {"cell": {"a": 8.055, "c": 4.349}, "sites": [["Y", "3f", 0.2643, 0, 0], ["Y", "3g", 0.5938, 0, 0.5], ["Ga", "2c", "1/3", "2/3", 0], ["Al", "1b", 0, 0, 0.5]], "relaxed_in": "r²SCAN", "starting_structure": "a calculated one from the Alexandria database"}, "values": {"filled_shells": {"Y 4d": {"electrons_per_atom": 2.0, "centre_eV": -1.19, "lower_mark_eV": -4.2, "upper_mark_eV": -0.2}, "Ga 4s": {"electrons_per_atom": 1.2, "centre_eV": -5.89, "lower_mark_eV": -6.5, "upper_mark_eV": -4.3}, "Ga 4p": {"electrons_per_atom": 2.6, "centre_eV": -1.25, "lower_mark_eV": -2.7, "upper_mark_eV": -0.3}, "Al 3p": {"electrons_per_atom": 2.6, "centre_eV": -1.33, "lower_mark_eV": -2.8, "upper_mark_eV": -0.4}}, "states_at_the_fermi_level_per_eV_per_atom": 0.57, "mean_states_per_eV_per_atom_in_ranges_from_the_fermi_level": {"−1.5 to 0 eV": 1.04, "−0.3 to 0 eV": 0.99, "0 to 0.3 eV": 0.47, "0 to 1.5 eV": 0.78}, "shares_at_the_fermi_level_percent": {"Y 4d": 75, "Ga 4p": 15, "Al 3p": 4, "the rest": 6}, "states_at_the_fermi_level_per_eV_per_atom_of_its_element": {"Y 4d": 0.64, "Ga 4s": 0.008, "Ga 4p": 0.39, "Al 3p": 0.19}}, "ground_state": {"method": "r²SCAN", "program": "our DFT code", "energy_above_hull_meV_per_atom": 42, "magnetic_order": "ferromagnetic"}, "notes_on_the_results": {"notes": ["Within 1.5 eV of the Fermi level the density of states, per eV and atom and averaged over about 0.1 eV, is highest (1.41) at −0.75 eV. It stays above half of that from −1.33 to −0.08 eV. Within 1.5 eV of the Fermi level it is lowest (0.41) at the upper end of that range.", "The remaining notes are on the crystal's structure and ground state.", "The crystal lies 42 meV per atom above another structure of this formula, one from Alexandria in space group Immm."]}, "run_times": {"this_property": ["Our DFT code, r²SCAN single point with density of states (9 atoms, 200 k-points, 1,500-point k-mesh for the density of states, spin-polarised): 86 s on 16 vCPUs (Intel Xeon)."]}}